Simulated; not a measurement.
{"formula": "MgTaRu2", "space_group": "Fm-3m", "property": "Bader charges", "method": {"name": "r²SCAN, with Bader's analysis of the density", "program": "our DFT code", "known_error": "In our tests on over 100 crystals, our DFT code's and VASP's mean charges of an element differed by 0.01 e in the median, and by about 0.3 e at most, in perchlorates, where our DFT code's match a calculation with all the electrons."}, "notes": ["A Bader charge is not an oxidation state: in a salt it's usually smaller, and in an alloy it also counts how the atoms share the space.", "Our own script averages the atoms' charges, and gives any maximum of the density on a bond between two like atoms of a non-metal or metalloid to those atoms.", "Electrons between the atoms, as in an electride, count as an atom's unless the density has a maximum there.", "The values leave out spin–orbit coupling."], "values": {"mean_charges_e": {"Mg": 1.59, "Ta": 1.19, "Ru": -1.39}, "mean_basin_volumes_Å3": {"Mg": 4.8, "Ta": 14.0, "Ru": 20.7}}, "structure": {"cell": {"a": 6.22}, "sites": [["Mg", "4a", 0, 0, 0], ["Ta", "4b", 0.5, 0.5, 0.5], ["Ru", "8c", 0.25, 0.25, 0.25]], "relaxed_in": "r²SCAN", "starting_structure": "a calculated one from the Materials Project"}, "ground_state": {"method": "r²SCAN", "program": "our DFT code", "energy_above_hull_meV_per_atom": 11, "magnetic_order": "none"}, "notes_on_the_results": {"notes": ["The remaining notes are on the crystal's structure and ground state.", "The crystal lies 11 meV per atom above another structure of this formula, one from OQMD in space group P4/mmm."]}, "run_times": {"this_property": ["Our DFT code, r²SCAN single point with Bader charges (4 atoms, 15×15×15 k-mesh): 12 s on 4 vCPUs (AMD EPYC)."]}}